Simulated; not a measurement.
{"formula": "Ag2SeBr8", "space_group": "P-1", "property": "refractive index and optical absorption", "method": {"name": "r²SCAN+rVV10 by independent particles, moved to HSE06's gap, without excitons, local fields, phonons or spin–orbit coupling", "program": "dft", "known_error": "In our tests on 54 crystals with direct gaps over 1.2 eV, it missed the refractive index measured below the gap by 3% on average, while Abbe numbers were about a quarter too high, and absorption near the edge was often only half the measured."}, "notes": ["The onsets share the error of HSE06's gap. In our tests on 80 compounds of Cu or Ag, HSE06 missed the measured gap by 0.35 eV on average, and was usually too narrow.", "Coordinates of k are in the reciprocal axes of the conventional cell.", "The remaining notes are on the crystal's structure and ground state.", "r²SCAN+rVV10 puts Cu's and Ag's filled d levels too high, so such a compound's gap is typically 1 to 2 eV too narrow, and can close."], "caution": "Some of these results are doubtful; see the notes after them.", "structure": {"cell": {"a": 7.088, "b": 6.7, "c": 7.043, "alpha": 92.26, "beta": 101, "gamma": 101.3}, "sites": [["Ag", "2i", 0.4463, 0.7658, 0.9197], ["Se", "1a", 0, 0, 0], ["Br", "2i", 0.1112, 0.8545, 0.7063], ["Br", "2i", 0.2054, 0.364, 0.958], ["Br", "2i", 0.3031, 0.9201, 0.2346], ["Br", "2i", 0.3893, 0.4414, 0.6003]], "relaxed_in": "r²SCAN+rVV10", "starting_structure": "a calculated one from the Alexandria database"}, "values": {"refractive_index_at_long_wavelengths": 2.67, "electronic_permittivity": 7.24, "refractive_index_at_589_nm": 3.58, "refractive_index_at_589_nm_by_polarisation": {"at 45° from c": 2.74, "at 41° from b": 3.03, "at 49° from b": 4.96}, "birefringence_at_long_wavelengths": 0.722, "birefringence_at_589_nm": 2.221, "abbe_number": null, "onset_of_direct_absorption_at_1_per_μm_eV": 1.94, "onset_above_band_gap_eV": 0.25, "onset_of_direct_absorption_at_10_per_μm_eV": 2.08, "direct_absorption_at_589_nm_per_μm": 12, "efficiency_of_an_ideal_solar_cell_0.5_μm_thick_by_direct_absorption_percent": 21.1}, "ground_state": {"method": "r²SCAN+rVV10", "program": "dft", "energy_above_hull_meV_per_atom": 47, "magnetic_order": "none"}, "notes_on_the_results": {"notes": ["Every transition is moved up by 0.64 eV, which makes the least direct gap 1.85 eV, as in HSE06. The band gap in HSE06 is 1.68 eV, and without phonons nothing is absorbed between the two.", "The transition across r²SCAN+rVV10's least direct gap, at the zone-boundary point k = (0.5, 0, −0.5), is weak: its Kane energy 2|p|²/m is 0.19 eV, as a mean over polarisations. The first transition at that point whose mean Kane energy is 1 eV or more lies 0.13 eV higher.", "Some polarisation reaches 1 per μm at 1.88 eV, and at 2.08 eV all of them do, a spread of 0.21 eV. The first polarisation lies at 46° from a and the last at 47° from a, 89° apart.", "Up to 9 eV, the mean ε₂, smoothed by 0.1 eV, has peaks of 8.3 at 2.5 eV and 8.1 at 4.2 eV.", "Light of 589 nm lies above the direct gap, so the index there is the real part of a complex one, which we haven't tested and which can change fast with the wavelength. The mean index rises by 0.0300 from 656 to 486 nm, for an Abbe number of 85.9, which doesn't count, since the crystal absorbs at or near those wavelengths.", "The mean indices, the absorption, its onsets and the efficiency are from n and k averaged over the three principal polarisations, whose permittivities are the eigenvalues of the complex tensor. The electronic permittivity is the mean of those eigenvalues in the static limit, and so needn't be the mean index squared. At 589 nm the three polarisations have indices of 2.76, 3.03 and 4.96, and coefficients 4πk/λ of 1.7, 4.5 and 29 per μm. The principal polarisations aren't all linear here, so their indices differ from those of linear ones, which give the birefringence. The onsets that are given for single polarisations are for linear ones, which needn't be these. Where the polarisations differ much, a real film or powder can be far from their mean, depending on its grains' size and orientation.", "Sunlight (AM1.5G) offers 22.9 mA/cm² above the band gap of 1.68 eV, of which a film 500 nm thick on a mirror, with no reflection at its front, absorbs 16.7 by direct transitions. With only the radiative loss of a perfect absorber with that gap, a film's efficiency would be 21.1%."]}, "run_times": {"this_property": ["HSE06 single point with band energies (11 atoms, 48 k-points, bands at 7 k-points): 36 s on 32 vCPUs (Intel Xeon).", "r²SCAN+rVV10 single point with independent-particle optics (11 atoms, 60 k-points, 112 bands, k·p interpolation between the k-points): 27 s on 16 vCPUs (Intel Xeon).", "r²SCAN+rVV10 single point with independent-particle optics (11 atoms, 60 k-points, 1 k-point for the optics, 18 empty bands): 14 s on 16 vCPUs (Intel Xeon).", "Together these used 30 vCPU-minutes."]}}